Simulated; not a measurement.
{"formula": "Ca6MgAl2", "space_group": "Immm", "property": "magnetic ground state among collinear orders", "method": {"name": "r²SCAN", "program": "dft", "known_error": "On metals with no moment on V to Ni or in an f shell in our tests, it told rightly whether a magnet has a net moment or is an antiferromagnet in 4 of 7, gave moments to 7 of 18 that have no magnetic order, and made weak magnets' moments several times too large. Its competing phases and elements may have used any of our builds. Put on one zero, their energies agreed within 0.13 meV per atom in nine of ten, but about one magnetic run in fifty ended in another state."}, "notes": ["The moments are spins alone, and a site's is that within a sphere whose radius is about 0.4 of its atom's shortest bond.", "A label such as Mg1 counts that element's sites, in the structure's order.", "The polarisation is averaged over about 0.1 eV, and is negative since it favours the spin of the negative moments."], "caution": "Some of these results are doubtful; see the notes after them.", "values": {"magnetic_order": "ferrimagnetic", "kind_of_order_is_decided_in_this_method": false, "net_moment_μB_per_formula_unit": 0.0, "site_moments_μB": {"Mg1": 0.04, "Mg2": 0.11, "Al1": 0.05, "Al2": 0.04}, "spin_polarisation_at_fermi_level_percent": -13, "list_of_orders": [{"order": "parallel spins", "energy_meV_per_magnetic_atom": 0}, {"order": "no moments", "energy_meV_per_magnetic_atom": 98}]}, "structure": {"cell": {"a": 10.064, "b": 10.423, "c": 11.627}, "sites": [["Ca", "8l", 0, 0.3053, 0.3247], ["Ca", "8m", 0.2019, 0, 0.2439], ["Ca", "8n", 0.1878, 0.2811, 0], ["Mg", "2a", 0, 0, 0], ["Mg", "2c", 0.5, 0.5, 0], ["Al", "4e", 0.3557, 0, 0], ["Al", "4j", 0.5, 0, 0.3872]], "relaxed_in": "r²SCAN", "starting_structure": "a calculated one from the Alexandria database"}, "ground_state": {"method": "r²SCAN", "program": "dft", "energy_above_hull_meV_per_atom": 44}, "notes_on_the_results": {"notes": ["A rougher run with slight opposed spins ended close enough in energy to parallel spins that those may not be the lowest, so the kind of order isn't decided.", "By their coarse meshes of k-points, the list's energies can be several meV off.", "The sites' moments are cancelled by an opposed spin that is spread over the other atoms and between them. DFT often gives a metal weak moments that the real one lacks, so this one's may not be real.", "This is the lowest state found from seven collinear starts. The list's distances and energies, per magnetic atom, are from rougher runs with fewer k-points, on the structure relaxed from parallel spins. With the full k-points, and relaxed only where that promised a gain, the best other state whose large spins aren't parallel lies 88 meV per magnetic atom higher. One rougher run, whose opposed spins are slight within the atomic spheres, ended 15.5 meV per magnetic atom above parallel spins, and isn't counted among the other states. So parallel spins may lead by less or not at all. The atoms that count as magnetic here are half of the Mg."]}}